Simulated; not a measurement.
{"formula": "Y5Pt2Sb", "space_group": "I4/mcm", "property": "surface energy and work function", "of": {"face": "(1 1 0)", "termination": "half a plane of Y2Sb2, with 2 Y at 1.03 Å beneath it as cut"}, "method": {"name": "r²SCAN on a slab", "program": "dft", "known_error": "In our r²SCAN tests, work functions were 0.2 eV too low on average and up to 0.7 (37 faces of 16 crystals), and five elements' mean surface energies within 21% of measurement; compounds' are untested."}, "notes": ["The surface stress is rough: in our test on one face of a metal, it went from 0.8 to 1.9 N/m with the mesh and the thickness.", "The cut leaves half of one plane on each side, and a face that ends in a whole plane can have very different values.", "The slab is bare and stoichiometric. A learned potential (PET-OMat) chose its cut and starting positions, from which r²SCAN relaxed it. A reconstruction may have been missed, and no other thickness was tried.", "The values leave out spin–orbit coupling."], "structure": {"cell": {"a": 7.785, "c": 13.557}, "sites": [["Y", "4c", 0, 0, 0], ["Y", "16l", 0.1566, 0.6566, 0.1386], ["Pt", "8h", 0.3615, 0.8615, 0], ["Sb", "4a", 0, 0, 0.25]], "relaxed_in": "r²SCAN", "starting_structure": "a calculated one from the Materials Project", "slab": {"atoms": 32, "thickness_A": 11.0, "surface_cell": {"a": 8.73, "b": 8.73, "gamma": 101.8}}}, "values": {"surface_energy_J_per_m2": 1.24, "work_function_eV": 3.11, "tensile_surface_stress_averaged_over_directions_N_per_m": 1.1, "outer_atoms_move_out_from_slab_middle_A": {"Y": 0.03, "Sb": -0.05}}, "ground_state": {"method": "r²SCAN", "program": "dft", "energy_above_hull_meV_per_atom": 11, "magnetic_order": "none"}, "notes_on_the_results": {"notes": ["The cut breaks 13.4 Y–Sb (3.30 to 3.39 Å), 13.4 Y–Y (3.49 to 3.65 Å) and 10.7 Y–Pt (2.94 to 3.01 Å) bonds per nm², for the two new faces together.", "Another cut of this face gives 1.24 J/m², as the mean of its two sides.", "Another cut of this face gives 1.22 J/m², as the mean of its two sides."]}, "run_times": {"this_property": ["The learned potential PET-OMat, first guess at the structure, which DFT may not use (16 atoms): 9 s on 4 vCPUs (Intel Xeon).", "The learned potential PET-OMat, screening and relaxations of candidate slabs, 3 runs (at most 112 atoms): from 54 s (1 face) to 3.4 min (13 faces) on 16 vCPUs, summing to 5.2 min.", "r²SCAN relaxation in a fixed cell, 7 runs (cell with vacuum): from 31 s (32 atoms, 25 k-points, 5 steps) to 2.2 min (64 atoms, 15 k-points, 5 steps) on 16 vCPUs, summing to 8.6 min.", "r²SCAN single point, 12 runs: from 28 s (32 atoms, 49 k-points, cell with vacuum) to 3.3 min (64 atoms, 28 k-points, cell with vacuum) on 16 vCPUs, summing to 15 min.", "Together these used 7.7 vCPU-hours.", "These runs were for 7 cuts of its faces together."]}}